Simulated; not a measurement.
{"formula": "Na2Zn3(SeO3)4", "space_group": "C2/c", "property": "relaxed structure and ground state", "method": {"name": "PBEsol", "program": "dft", "in_general": "The crystal is relaxed with density functional theory in a plane-wave PAW code, using PBEsol, a GGA functional, with spin. DFT starts from a learned potential's guess (PET-MAD or PET-OMat) where that lies near the starting structure, and from the starting structure too where the guess goes far. A few collinear magnetic orders are tried wherever a moment survives, and the relaxation keeps the starting symmetry unless such an order lowers it. All this is at 0 K, for perfectly ordered crystals, without zero-point energy, spin–orbit coupling, a Hubbard U or long-range dispersion forces."}, "structure": {"cell": {"a": 12.23, "b": 6.649, "c": 14.681, "beta": 90.25}, "sites": [["Na", "8f", 0.1267, 0.1376, 0.4638], ["Zn", "4e", 0, 0.2331, 0.25], ["Zn", "8f", 0.0092, 0.3099, 0.8684], ["Se", "8f", 0.1399, 0.3265, 0.0687], ["Se", "8f", 0.1826, 0.0992, 0.7326], ["O", "8f", 0.0304, 0.4037, 0.1409], ["O", "8f", 0.0652, 0.208, 0.9854], ["O", "8f", 0.0976, 0.0885, 0.6389], ["O", "8f", 0.1319, 0.3084, 0.7854], ["O", "8f", 0.1298, 0.0967, 0.2964], ["O", "8f", 0.1782, 0.4546, 0.5241]], "relaxed_in": "PBEsol", "starting_structure": "a measured one from the Crystallography Open Database", "before_relaxation": {"space_group": "C2/c", "cell": {"a": 12.141, "b": 6.731, "c": 14.552, "beta": 90.17}, "sites": [["Na", "8f", 0.1274, 0.1345, 0.463], ["Zn", "4e", 0, 0.2201, 0.25], ["Zn", "8f", 0.005, 0.3173, 0.8678], ["Se", "8f", 0.1392, 0.3296, 0.0681], ["Se", "8f", 0.1821, 0.1061, 0.7315], ["O", "8f", 0.0286, 0.393, 0.1397], ["O", "8f", 0.0703, 0.2133, 0.9828], ["O", "8f", 0.1, 0.0855, 0.6373], ["O", "8f", 0.1248, 0.3113, 0.7776], ["O", "8f", 0.1312, 0.0825, 0.2971], ["O", "8f", 0.1694, 0.4487, 0.5275]]}}, "values": {"volume_Å3_per_atom": 14.21, "density_g_per_cm3": 4.17, "formation_energy_eV_per_atom": -1.243, "band_gap_eV": 3.63, "least_direct_gap_eV": 3.69, "magnetic_order": "none"}, "measured": ["Measured at 293 K: a = 12.141 Å, b = 6.731 Å, c = 14.552 Å and β = 90.17° (Lü et al., Journal of Solid State Chemistry, 2016; COD 1560651). The relaxed volume is 0.4% larger. In the measured cell, the relaxed fractional coordinates put every atom within 0.15 Å of its measured place."], "notes_on_the_results": {"notes": ["Relaxed Na₂Zn₃(SeO₃)₄: space group C2/c, 42 atoms in the primitive cell, 14.21 Å³ per atom, 4.17 g/cm³", "Neighbours: Na has 7 O (6 at 2.37 to 2.62 and 1 at 3.03 Å) [1 more O at 3.47 Å]. Zn1 and Zn2 have 4 O at 1.94 to 2.00 Å [ZnO₄, with angles of 91 to 125°]. Se1 and Se2 have 3 O at 1.66 to 1.79 Å [SeO₃ trigonal pyramid]. O1 has 1 Se at 1.79 Å, 2 Zn at 1.97 and 2.00 Å and 1 Na at 3.03 Å. O2 has 1 Se at 1.72 Å, 1 Zn at 1.97 Å (Se–O–Zn 130°) and 2 Na at 2.44 and 2.51 Å. O3 and O5 have 1 Se at 1.72 to 1.73 Å, 1 Zn at 1.95 to 1.97 Å (Se–O–Zn 114 to 118°) and 1 Na at 2.47 to 2.62 Å. O4 has 1 Se at 1.71 Å and 1 Zn at 1.94 Å (Se–O–Zn 125°). O6 has 1 Se at 1.66 Å and 2 Na at 2.37 and 2.47 Å. The shortest Na–Zn distance is 3.19 Å, Zn–Zn 3.48 Å and Na–Na 3.53 Å.", "Formation energy: −1.243 eV per atom, from bcc Na (space group Im-3m), hcp Zn (space group P6_3/mmc), trigonal Se (space group P3_121) and O₂ molecules.", "Magnetism: no moments survive from a start with parallel spins.", "Band gap (PBEsol): 3.63 eV, indirect, from the zone-boundary point k = (1, 0, 0) to a point near k = (0, 0.2, 0). The least direct gap is 3.69 eV, at a point near k = (0.89, 0.01, −0.32). Here k is in the reciprocal axes of the conventional cell."]}, "run_times": {"this_calculation": ["The learned potential PET-MAD, first guess at the structure, which DFT may not use (42 atoms): 13 s on 4 vCPUs (Intel Xeon).", "PBEsol single point (42 atoms, 16 k-points, spin-polarised): 52 s on 4 vCPUs (AMD EPYC).", "PBEsol single point (42 atoms, 72 k-points): 23 s on 16 vCPUs (Intel Xeon).", "PBEsol relaxation (42 atoms, 16 k-points, 9 steps): 18 s on 16 vCPUs (AMD EPYC).", "PBEsol single point with band energies, 4 runs (42 atoms, 16 k-points): from 35 s (bands at 36 k-points) to 62 s (bands at 27 k-points) on 16 vCPUs, summing to 3.2 min.", "Together these used 67 vCPU-minutes."]}}